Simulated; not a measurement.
{"formula": "Na3Cd2AsO6", "space_group": "C2/m", "property": "point defect", "of": {"defect": "O vacancy", "site": ["O", "4i", 0.2926, 0, 0.6979]}, "method": {"name": "HSE06 supercell at one k-point, with the atoms held where r²SCAN left them after a search in PBEsol, and corrected for its size", "program": "VASP 6.6.1, with our DFT code for the band gap and the permittivities, and pydefect 0.10.1 for the correction", "known_error": "Seven anion vacancies' levels were 0.5 eV from measured ones on average."}, "notes": ["The remaining notes are on the crystal's structure and ground state.", "The gap of an oxide of Zn, Cd, In or tetravalent Sn in r²SCAN is often half the real one."], "caution": "Some of these results are doubtful; see the notes after them.", "values": {"host_band_gap_eV": 2.97, "stable_charges": [2, 1, 0], "further_charges_may_be_stable": true, "transition_levels": [{"charges": "+2/+1", "above_valence_band_eV": 2.01, "below_conduction_band_eV": 0.96}, {"charges": "+1/0", "above_valence_band_eV": 2.05, "below_conduction_band_eV": 0.92}]}, "structure": {"cell": {"a": 5.585, "b": 9.633, "c": 5.664, "beta": 110.02}, "sites": [["Na", "2a", 0, 0, 0], ["Na", "4g", 0, 0.3356, 0], ["Cd", "4h", 0, 0.1672, 0.5], ["As", "2d", 0, 0.5, 0.5], ["O", "4i", 0.2926, 0, 0.6979], ["O", "8j", 0.2076, 0.3612, 0.7089]], "relaxed_in": "r²SCAN", "starting_structure": "a calculated one from the Open Quantum Materials Database"}, "ground_state": {"method": "r²SCAN", "program": "our DFT code", "energy_above_hull_meV_per_atom": 96, "magnetic_order": "none"}, "notes_on_the_results": {"notes": ["Charges from +2 to 0 were calculated, in a supercell of 72 atoms whose images lie 9.6 Å apart. There, at one mean-value k-point, away from Γ, VASP relaxed six defect structures with PBEsol, and then, with r²SCAN, the best at each charge that the defect held. A relaxation stops, often at its first step in the second functional, once it is predicted to gain under 4 meV more in the first or 8 meV in the second, and that gain is counted. One that runs out of steps may have up to 50 meV left. The size correction (after Kumagai and Oba) uses a static permittivity of 8.1 to 16.6 by axis. Of two sites it is on the one that is lowest at a charge of +2, by 0.18 eV in PBEsol. Its other charges were started only there, and on another site its levels may differ.", "VASP then ran HSE06 on three of the defect's structures and on the perfect cell, with the atoms held. Those are the states that were stable in r²SCAN or might become so, and the hybrid hasn't tested any other charge. The valence-band top is the perfect cell's highest level, moved by r²SCAN's step from its k-point to the true top, and the gap of 3.0 eV is HSE06's by our DFT code.", "As the Fermi level rises through the gap, the defect's charge goes from +2 to +1, then 0. (+2/+1) lies 2.01 eV above the valence-band top and 0.96 eV below the conduction-band bottom. (+1/0) lies 2.05 eV above the valence-band top and 0.92 eV below the conduction-band bottom. No negative state was found to be stable in the gap.", "Counting from the valence-band top, the study from r²SCAN's energies, in the same gap, has (+2/+1) at 1.86 eV; (+1/0) at 1.94 eV.", "At a charge of +2, its nearest As (at first 1.87 Å away) moves about 0.25 Å outwards. At a charge of +1, with one unpaired electron and 78% of the atoms' spin on one As and four O, its nearest As (at first 1.87 Å away) moves about 0.1 Å outwards. At a charge of 0, its nearest As (at first 1.87 Å away) moves about 0.1 Å inwards.", "No run was made at a negative charge, since the search stops where PBEsol shows no level of the defect's own for more electrons, so such a state isn't ruled out.", "The charge +1 is stable by only 0.02 eV, which is within this method's error, so it may not be stable at all. HSE06 often makes so wide a gap too narrow, by a few tenths of an eV or, in the widest, by over 2 eV, so levels may lie further from one edge or both than is given, and one just inside the true gap may be missed."]}, "run_times": {"this_property": ["Our DFT code, r²SCAN single point (12 atoms, 4×4×4 k-mesh): 8 s on 4 vCPUs (Intel Xeon).", "Our DFT code, HSE06 single point with band energies (12 atoms, 4×4×4 k-mesh, bands at 2 k-points): 63 s on 16 vCPUs (Intel Xeon).", "Our DFT code, r²SCAN single point with band energies (12 atoms, 135 k-points, bands at 4 k-points): 12 s on 4 vCPUs (Intel Xeon).", "Our DFT code, r²SCAN DFPT Γ-point phonons, permittivity and Born charges with their ground state (12 atoms, 96 k-points, further k-points of its own for the field's response): 64 s on 16 vCPUs (Intel Xeon).", "pydefect, finite-size charge corrections, 9 runs: 2 to 3 s each on 4 vCPUs, summing to 21 s.", "Its runs, timed or not, include those on the perfect crystal, and the semilocal search for the defect's structures."]}}